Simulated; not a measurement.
{"formula": "BaCo3(P2O7)2", "space_group": "P2_1/c", "property": "a calculation that gave no result", "of": {"calculation": "magnetocrystalline anisotropy", "settings": {"functional": "r2SCAN", "self-consistent": false}}, "method": {"name": "magnetocrystalline anisotropy, for the crystal as relaxed in r²SCAN+U (U = 2.3 eV on Co)", "program": "dft"}, "notes": ["The remaining notes are on the crystal's structure and ground state.", "In our tests on oxides, the gap in r²SCAN with a U missed measured ones by 0.5 eV on average, and was about as often too wide as too narrow.", "r²SCAN+U can choose the wrong magnetic order, or give one to a crystal that really has none."], "structure": {"cell": {"a": 7.598, "b": 7.847, "c": 9.68, "beta": 112.83}, "sites": [["Ba", "2a", 0, 0, 0], ["Co", "2b", 0.5, 0, 0], ["Co", "4e", 0.3158, 0.123, 0.4739], ["P", "4e", 0.1103, 0.0478, 0.6991], ["P", "4e", 0.3996, 0.703, 0.1964], ["O", "4e", 0.0897, 0.5076, 0.8105], ["O", "4e", 0.1265, 0.165, 0.5812], ["O", "4e", 0.1926, 0.6358, 0.1792], ["O", "4e", 0.2343, 0.1106, 0.8586], ["O", "4e", 0.361, 0.6268, 0.6176], ["O", "4e", 0.4784, 0.5765, 0.1149], ["O", "4e", 0.49, 0.2078, 0.134]], "relaxed_in": "r²SCAN+U (U = 2.3 eV on Co)", "starting_structure": "a measured one from the Crystallography Open Database"}, "ground_state": {"method": "r²SCAN+U", "program": "dft", "energy_above_hull_meV_per_atom": 0, "magnetic_order": "antiferromagnetic"}, "notes_on_the_results": {"notes": ["The anisotropy is not settled, since the spins' response to spin–orbit coupling comes out unstable. An unstable response may be the method's fault, or the calculated collinear order may be no minimum."]}, "run_times": {"this_calculation": ["r²SCAN single point with force-theorem magnetic anisotropy, stopped by an error, 3 runs (44 atoms, 3×3×3 k-mesh, spin-polarised): 2.9 to 5.3 min each on 16 vCPUs (AMD EPYC), summing to 11 min."]}}